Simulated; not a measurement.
{"formula": "RbPtOsO6", "space_group": "Imma", "property": "relaxed structure and formation energy", "method": {"name": "r²SCAN", "program": "our DFT code", "known_error": "On oxides and halides in our tests, it missed measured formation enthalpies by 0.07 eV per atom and volumes by 1% on average. Its competing phases and elements may have used any of our builds. Put on one zero, their energies agreed within 0.13 meV per atom in nine of ten, but about one magnetic run in fifty ended in another state."}, "notes": ["A learned potential took the relaxation's first steps, and DFT finished it. No distortion of lower symmetry was looked for, except any that an order of spins or orbitals brings, so the crystal may be unstable against one.", "The values with spin–orbit coupling rest on a further run, with no atom moved and the spins started along c. All the others leave it out. In our tests on six compounds, our DFT code and VASP differed by 0.01 eV per atom on average in the coupling's effect on the formation energy.", "The hull is built from a list of measured and predicted phases of these elements, in the same method. Most of those were relaxed by a learned potential and then loosely by DFT, which in a few left the potential's cell as it was.", "In our tests the cohesive energies of 22 transition metals missed by 0.4 eV per atom on average, and a compound carries its elements' errors in proportion.", "The states at the Fermi level are averaged over about 0.1 eV.", "A label such as O1 counts that element's sites, in the structure's order.", "The formation energy is relative to bcc Rb, fcc Pt, hcp Os and O₂ molecules.", "Our list of phases has no other structure of this formula, so none was compared.", "Without a U, r²SCAN can turn an insulating oxide or halide with moments into a metal.", "r²SCAN can give a metal moments that are too large, or that the real one lacks, and can choose the wrong order."], "caution": "Some of these results are doubtful; see the notes after them.", "values": {"formation_energy_eV_per_atom": -1.092, "energy_above_hull_meV_per_atom": 47, "cohesive_energy_eV_per_atom": 4.6, "band_gap_eV": 0.0, "states_at_fermi_level_per_eV_per_atom": 0.37, "unenhanced_sommerfeld_coefficient_mJ_per_K2_per_mol_of_atoms": 0.88, "density_g_per_cm3": 7.36, "volume_Å3_per_atom": 14.2, "magnetic_order": "ferromagnetic", "kind_of_order_is_decided_in_this_method": false, "net_moment_μB_per_formula_unit": 0.49, "formation_energy_with_spin_orbit_eV_per_atom": -1.106, "band_gap_with_spin_orbit_eV": 0.0, "dimensions_of_bonding": 3, "is_polar": false, "nearest_neighbours_Å": {"Os–O": 1.87, "Pt–O": 1.96, "Rb–O": 2.95}, "neighbours": {"Rb": "10 O at 2.95 to 3.49 Å [8 more O at 3.62 to 3.71 Å]", "Pt": "6 O (2 at 1.96 and 4 at 1.99 Å) [PtO₆ octahedron, angles 82 to 98°]", "Os": "6 O at 1.87 Å [OsO₆ octahedron]", "O1": "2 Pt at 1.96 Å (128° apart) and 1 Rb at 2.95 Å", "O2": "2 Os at 1.87 Å (151° apart) and 1 Rb at 3.25 Å", "O3": "1 Os at 1.87 Å, 1 Pt at 1.99 Å (Os–O–Pt 134°) and 2 Rb at 3.04 and 3.49 Å"}, "shortest_distances_of_other_pairs_Å": {"Pt–Pt": 3.52, "Pt–Os": 3.56, "Os–Os": 3.62}, "lowest_mixture_of_other_formulas": [{"formula": "RbOsO4", "space_group": "I4_1/a", "share_of_atoms": 0.667, "formation_energy_eV_per_atom": -1.397, "structure_is_by_analogy": true}, {"formula": "PtO2", "space_group": "Pnnm", "share_of_atoms": 0.333, "formation_energy_eV_per_atom": -0.625, "structure_is_from": "the Materials Project"}], "energy_above_that_mixture_meV_per_atom": 47}, "structure": {"cell": {"a": 7.039, "b": 7.231, "c": 10.043}, "sites": [["Rb", "4e", 0, 0.25, 0.6299], ["Pt", "4c", 0.25, 0.25, 0.25], ["Os", "4a", 0, 0, 0], ["O", "4e", 0, 0.25, 0.3359], ["O", "4e", 0, 0.25, 0.954], ["O", "16j", 0.189, 0.0414, 0.1274]], "relaxed_in": "r²SCAN", "before_relaxation": {"source": "a calculated one from the Alexandria database", "space_group": "Imma", "cell": {"a": 7.139, "b": 7.326, "c": 10.203}, "sites": [["Rb", "4e", 0, 0.25, 0.6268], ["Pt", "4c", 0.25, 0.25, 0.25], ["Os", "4a", 0, 0, 0], ["O", "4e", 0, 0.25, 0.3353], ["O", "4e", 0, 0.25, 0.9544], ["O", "16j", 0.1893, 0.0408, 0.1271]]}}, "notes_on_the_results": {"notes": ["Through its 6 O, Pt shares corners with 2 Pt (Pt–O–Pt 128°) and 4 Os. Through its 6 O, Os shares corners with 4 Pt and 2 Os (Os–O–Os 151°). That count leaves out Rb.", "The magnetic order is undecided, since the lowest states are too close to rank with confidence.", "Its states at the Fermi level have no value with spin–orbit coupling, since the ground state and the further runs with it and without it don't all have the same net moment, which may or may not be the coupling's doing."]}, "run_times": {"relaxation_and_ground_state": ["The learned potential PET-MAD, first guess at the structure, which DFT may not use (18 atoms): 12 s on 4 vCPUs (Intel Xeon).", "Our DFT code, r²SCAN single point, 7 runs (18 atoms): from 14 s (4×4×4 k-mesh, light settings) to 34 s (4×4×4 k-mesh, spin-polarised, light settings) on 4 vCPUs (Intel Xeon), summing to 3.1 min.", "Our DFT code, r²SCAN single point, 9 runs (spin-polarised): from 8 s (36 atoms, 36 k-points, light settings) to 4.5 min (36 atoms, 192 k-points) on 16 vCPUs, summing to 8.5 min.", "Our DFT code, r²SCAN relaxation (18 atoms, 144 k-points, spin-polarised, 6 steps): 24 s on 16 vCPUs (Intel Xeon).", "Our DFT code, r²SCAN single point with band energies (18 atoms, 384 k-points, bands at 152 k-points, spin-polarised): 20 s on 16 vCPUs (AMD EPYC).", "Our DFT code, r²SCAN single point with density of states (18 atoms, 4×4×4 k-mesh, 8×8×8 k-mesh for the density of states, spin-polarised): 25 s on 16 vCPUs (Intel Xeon).", "Our DFT code, r²SCAN+SOC single point with density of states (18 atoms, 4×4×4 k-mesh, 8×8×8 k-mesh for the density of states): 24 s on 16 vCPUs (AMD EPYC).", "Together these used 2.9 vCPU-hours."]}}